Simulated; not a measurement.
{"formula": "Na2Ba2UO2S4", "space_group": "P-1", "property": "refractive index and optical absorption", "method": {"name": "r²SCAN by independent particles, moved to HSE06's gap, without excitons, local fields, phonons or spin–orbit coupling", "program": "dft", "known_error": "In our tests on 54 crystals with direct gaps over 1.2 eV, it missed the refractive index measured below the gap by 3% on average, while Abbe numbers were about a quarter too high, and absorption near the edge was often only half the measured."}, "notes": ["The onsets share the error of HSE06's gap. In our three tests on gaps that end in an empty f level, HSE06 without spin–orbit coupling lay 0 to 1.1 eV above the measured optical gap.", "Coordinates of k are in the reciprocal axes of the conventional cell.", "The remaining notes are on the crystal's structure and ground state.", "The gap in r²SCAN is typically 20 to 30% too narrow, by our tests."], "caution": "Some of these results are doubtful; see the notes after them.", "structure": {"cell": {"a": 6.394, "b": 6.744, "c": 6.793, "alpha": 81.21, "beta": 67.13, "gamma": 72.77}, "sites": [["Na", "2i", 0.1291, 0.4063, 0.2104], ["Ba", "2i", 0.4187, 0.8095, 0.3247], ["U", "1a", 0, 0, 0], ["O", "2i", 0.2353, 0.0845, 0.0445], ["S", "2i", 0.1016, 0.1988, 0.6177], ["S", "2i", 0.319, 0.6576, 0.8196]], "relaxed_in": "r²SCAN", "starting_structure": "a measured one from the Crystallography Open Database"}, "values": {"refractive_index_at_long_wavelengths": 2.14, "electronic_permittivity": 4.57, "refractive_index_at_589_nm": 2.27, "refractive_index_at_589_nm_by_polarisation": {"at 21° from a": 2.1, "at 42° from c": 2.31, "at 53° from b": 2.41}, "birefringence_at_long_wavelengths": 0.196, "birefringence_at_589_nm": 0.311, "abbe_number": null, "onset_of_direct_absorption_at_1_per_μm_eV": 2.8, "onset_above_band_gap_eV": 0.24, "onset_of_direct_absorption_at_10_per_μm_eV": 3.06, "direct_absorption_at_589_nm_per_μm": 0, "efficiency_of_an_ideal_solar_cell_0.5_μm_thick_by_direct_absorption_percent": 7.2}, "ground_state": {"method": "r²SCAN", "program": "dft", "energy_above_hull_meV_per_atom": 0, "magnetic_order": "none"}, "notes_on_the_results": {"notes": ["Every transition is moved up by 1.17 eV, which makes the least direct gap 2.63 eV, as in HSE06. The band gap in HSE06 is 2.56 eV, and without phonons nothing is absorbed between the two.", "The transition across r²SCAN's least direct gap, at the zone-boundary point k = (0, 0.5, 0), is forbidden or nearly so: its Kane energy 2|p|²/m is under 0.01 eV. The first transition at that point whose mean Kane energy is 1 eV or more lies 3.01 eV higher.", "Some polarisation reaches 1 per μm at 2.71 eV, and at 2.93 eV all of them do, a spread of 0.22 eV. The first polarisation lies at 35° from c and the last at 13° from a, 70° apart. In between, the strongest absorption falls back to 1.6 per μm, at 2.80 eV.", "Up to 10 eV, the mean ε₂, smoothed, has peaks of 4.2 at 3.3 eV, 2.6 at 5.1 eV, 4.5 at 6.1 eV and 7.2 at 8.1 eV.", "The mean index rises by 0.1572 from 656 to 486 nm, for an Abbe number of 8.1, which doesn't count, since the crystal absorbs at or near those wavelengths.", "Sunlight (AM1.5G) offers 5.5 mA/cm² above the band gap of 2.56 eV, of which a film 500 nm thick on a mirror, with no reflection at its front, absorbs 3.5 by direct transitions. With only the radiative loss of a perfect absorber with that gap, a film's efficiency would be 7.2%.", "With an empty 5f shell, the real absorption can begin far under HSE06's gap. UO₃'s begins about 1 eV under it (Wei et al., Chem. Sci. 16, 6744, 2025), and uranyl salts absorb from 2.5 eV (Skrodzki et al., Sci. Rep. 8, 11629, 2018), though our HSE06 gives UO₂F₂ a gap of 5.0 eV. If p, d or f levels of uranium form a band edge, spin–orbit coupling mixes them, which can brighten a weak or forbidden transition, though not one that parity forbids, and can shrink the spread between polarisations. r²SCAN misplaces the f levels of uranium, so the transitions from or to them are unreliable.", "Spin–orbit coupling, which is left out, narrows the least direct gap by 0.24 eV, and may move the onsets by as much."]}, "run_times": {"this_property": ["HSE06 single point with band energies (11 atoms, 75 k-points, bands at 9 k-points): 2.3 min on 32 vCPUs (AMD EPYC).", "r²SCAN single point with independent-particle optics, 2 runs (11 atoms, 80 k-points): 31 s (1 k-point for the optics, 39 empty bands) and 7.1 min (70 empty bands) on 4 vCPUs (AMD EPYC).", "Together these used 1.7 vCPU-hours."]}}